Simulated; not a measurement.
{"formula": "C12H14N2O10U", "space_group": "P-1", "property": "band gap", "method": {"name": "HSE06, without phonons or spin–orbit coupling, but for the values that name the coupling", "program": "dft", "known_error": ""}, "notes": ["The change that spin–orbit coupling makes to the gap is from HSE06 made self-consistent with it.", "HSE06's band edges weren't searched for again with the coupling, so its gap with that may really be narrower.", "Coordinates of k are in the reciprocal axes of the conventional cell."], "caution": "The crystal's structure or ground state is in some doubt; see the notes after the results.", "structure": {"cell": {"a": 9.098, "b": 9.637, "c": 10.411, "alpha": 83.76, "beta": 64.99, "gamma": 85.32}, "sites": [["N", "2i", 0.0656, 0.2872, 0.4607], ["N", "2i", 0.3511, 0.4429, 0.1979], ["H", "2i", -0.0033, 0.0365, 0.2282], ["H", "2i", 0.0482, 0.4519, 0.7277], ["H", "2i", 0.097, 0.6319, 0.9973], ["H", "2i", 0.1091, 0.3772, 0.585], ["H", "2i", 0.0648, 0.4062, 0.0995], ["H", "2i", 0.1033, 0.2214, 0.9118], ["H", "2i", 0.1393, 0.7678, 0.8898], ["H", "2i", 0.1729, 0.7401, 0.3973], ["H", "2i", 0.18, 0.2777, 0.7471], ["H", "2i", 0.23, 0.8976, 0.5438], ["H", "2i", 0.2027, 0.4681, 0.1339], ["H", "2i", 0.3368, 0.4049, 0.7893], ["H", "2i", 0.366, 0.6052, 0.6079], ["H", "2i", 0.4792, 0.6163, 0.0873], ["U", "2i", 0.4213, 0.0409, 0.7803], ["C", "2i", 0.0146, 0.1075, 0.2938], ["C", "2i", 0.0791, 0.7681, 0.4987], ["C", "2i", 0.1109, 0.8563, 0.5799], ["C", "2i", 0.1668, 0.1622, 0.2514], ["C", "2i", 0.1857, 0.2545, 0.3376], ["C", "2i", 0.3058, 0.1179, 0.1211], ["C", "2i", 0.3341, 0.336, 0.2954], ["C", "2i", 0.4235, 0.1839, 0.4609], ["C", "2i", 0.4278, 0.481, 0.764], ["C", "2i", 0.436, 0.3129, 0.3655], ["C", "2i", 0.4451, 0.5918, 0.6627], ["C", "2i", 0.4693, 0.5314, 0.1676], ["O", "2i", 0.0525, 0.7059, 0.9489], ["O", "2i", 0.1066, 0.4917, 0.1119], ["O", "2i", 0.144, 0.4086, 0.6546], ["O", "2i", 0.1937, 0.2051, 0.819], ["O", "2i", 0.2744, 0.0769, 0.0252], ["O", "2i", 0.2839, 0.9115, 0.7924], ["O", "2i", 0.397, 0.0716, 0.4213], ["O", "2i", 0.4421, 0.1916, 0.572], ["O", "2i", 0.4322, 0.8432, 0.2288], ["O", "2i", 0.4477, 0.1222, 0.1147]], "relaxed_in": "r²SCAN+rVV10", "starting_structure": "a measured one from the Crystallography Open Database"}, "values": {"band_gap_eV": 3.78, "gap_type": "indirect, but nearly direct", "valence_top_at": "zone-boundary point k = (0.5, 0.5, 0)", "conduction_bottom_at": "zone-boundary point k = (0.5, 0.5, 0.5)", "least_direct_gap_eV": 3.79, "least_direct_gap_at": "zone-boundary point k = (0.5, 0.5, 0)", "band_gap_with_spin_orbit_eV": 3.57, "least_direct_gap_with_spin_orbit_eV": 3.59}, "ground_state": {"method": "r²SCAN+rVV10", "program": "dft", "energy_above_hull_meV_per_atom": 170, "band_gap_eV": 2.4, "band_gap_with_spin_orbit_eV": 2.18, "magnetic_order": "none"}, "notes_on_the_results": {"notes": ["A uranyl group also absorbs light from about 2.5 eV (Skrodzki et al., 2018, Sci. Rep. 8, 11629), by an excitation within the group, which a band gap leaves out.", "The remaining notes are on the crystal's structure and ground state.", "Its volume ends 5% smaller than in the measured structure from which it began. The calculation leaves out thermal and zero-point expansion.", "The ground state's band edges weren't searched for again with spin–orbit coupling, so its gap with that may be too wide."]}, "run_times": {"this_property": ["HSE06 single point with band energies, 2 runs (78 atoms): 4.4 min (8 k-points, bands at 1 k-point) and 9.6 min (12 k-points, bands at 7 k-points) on 32 vCPUs (AMD EPYC).", "HSE06+SOC single point with band energies (78 atoms, 8 k-points, bands at 1 k-point): 65 min on 32 vCPUs (Intel Xeon).", "Together these used 42 vCPU-hours."]}}